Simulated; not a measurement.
{"material": "amorphous SiO₂/largely crystalline HfO₂ with an oxide layer of 75% Sr and 25% Lu", "family": "dipole layers between amorphous silica and largely crystalline hafnia", "design": {"dopant": "Sr", "codopant": "Lu", "share": 25}, "added_cations_1e14_per_cm2": {"Lu": 1.81, "Sr": 5.44}, "method": "Learned potentials made this structure. NEP89 quenched the two films, and PET-MAD relaxed them, and then, with every mass set to 25 u, melted the middle of the stack at 5000 K, held it at 3200 K for 4.5 ps, cooled it to 1400 K in 9 ps and then to 100 K, and relaxed it. r²SCAN at 500 eV (PAW, Γ point, dipole correction) then relaxed it for up to 12 steps, towards 0.12 eV/Å. Atoms tagged 0 stayed where the potentials put them, and those tagged 2 moved as one body. The undoped stacks' and crystalline oxides' values were calculated beforehand in the DFT code, with the same PAW files. A threshold shift is the vacuum step of a blank, which is the same stack with a layer of HfO₂, less this stack's.", "check_against_measurements": "This method missed its check: for six elements, differences between mean shifts were 0.32 V off, where 0.25 was allowed and predicting no change gives 0.44. That supports a large change's direction, and not its size. The other quantities are unchecked. No measured shift was compared for Lu. Measured with Sr alone, in other stacks: the most negative of five caps of unknown dose (Kirsch et al., Applied Physics Letters, 2008), whose shifts were 0.25 to 0.6 V in size (Sivasubramani et al., VLSI Symposium 2007).", "limits": "There is no silicon channel, gate metal or fixed charge, and the layer was put at the interface by hand. The potentials have no explicit long-range electrostatics. PET-MAD's energies favour large dipoles more than r²SCAN's do, so it probably exaggerates differences between layers. The slab's free faces can set its gap. The melt's height is fixed by an assumed volume for each oxide, which the added thickness mostly repeats.", "note": "This is one small glass. Its step scatters from glass to glass by 0.6 to 1.2 V, depending on the layer, so only the mean of many is a prediction. A state's shares are as the DFT code divides it among the atoms, and another division would give other shares.", "zero_of_the_shifts": "The blank only adds HfO₂ to HfO₂, which should shift nothing, yet its vacuum step lies 0.26 ± 0.05 V from that of the stack with no layer, for an unknown cause. So the zero of these shifts is unsure by about that much, and those from the blank were mostly more negative than the measured ones.", "threshold_shift_of_all_cells_V": {"mean": -1.041, "standard_error": 0.085, "cells": 128, "mean_from_the_stack_with_no_layer": -0.776}, "r2SCAN": {"vacuum_step_hafnia_less_silica_eV": 0.408, "slab_gap_eV": 3.197, "highest_filled_state_shares": {"Si": 0.0, "O": 0.94, "Hf": 0.04, "Sr": 0.0, "Lu": 0.01}, "lowest_empty_state_shares": {"Si": 0.13, "O": 0.66, "Hf": 0.01, "Sr": 0.21, "Lu": 0.0}, "threshold_shift_V": -2.203, "largest_force_left_eV_per_angstrom": 0.106, "dopants": {"Lu": {"effective_coordination_number": 6.0, "oxygen_bond_angstrom": 2.251, "share_of_its_oxygens_on_Si": 0.08, "share_of_its_oxygens_on_Hf": 0.85}, "Sr": {"effective_coordination_number": 4.45, "oxygen_bond_angstrom": 2.475, "share_of_its_oxygens_on_Si": 0.55, "share_of_its_oxygens_on_Hf": 0.41}}, "Si_O_Si_bridges": 43, "oxygens_on_one_Si": 10, "O_O_bonds": 0}, "structure_from_the_learned_potentials": {"cell_angstrom": [10.5, 10.5, 29.0], "elements": "Si O O Si O O Si O O O O O O O O O O O Si Si O Si O O O O Si Si O O Si O O Si Si O Si O Si Si O O O O Si Si O O O O O O O Si Si O O O Si Si Si O O Si O O O Si O O O Si O O O O Hf O O O O Hf O O O O Hf O O O O O O Hf O Hf O O Hf O O O O Hf Hf Hf Hf Hf O Hf Hf Hf Hf O Hf Hf Hf O Hf O O O O Hf O Hf O O O O O O O O O O Hf O O Hf O Hf O O Sr O O O Lu Sr Sr Sr O Lu O O Sr O O O Sr", "tags": "00100110100011011001000010011011101100100111100001101101110010010111010111121121111211222212122221221222112121112122112211122111221212221122211211111111111111111", "positions_angstrom": [[9.808, 4.388, 5.963], [6.827, 3.411, 7.757], [9.828, 6.845, 12.031], [0.954, 9.727, 6.41], [6.502, 7.398, 5.414], [4.786, 6.718, 9.915], [2.945, 4.453, 9.06], [2.878, 5.903, 8.319], [8.624, 7.557, 9.768], [0.759, 0.532, 5.424], [5.803, 4.938, 5.966], [9.678, 7.114, 7.418], [6.271, 3.305, 12.318], [5.903, 0.617, 12.103], [9.866, 4.404, 7.578], [3.076, 8.393, 9.218], [0.424, 1.365, 11.328], [4.779, 7.23, 7.251], [6.358, 0.833, 6.398], [9.534, 1.689, 10.605], [8.28, 4.0, 5.568], [10.03, 7.358, 5.855], [0.396, 3.266, 5.47], [7.738, 0.859, 7.297], [6.199, 4.584, 10.04], [0.888, 8.255, 5.729], [6.811, 3.658, 6.16], [10.03, 6.926, 10.449], [9.952, 9.87, 12.743], [4.859, 0.7, 7.114], [10.483, 4.139, 9.01], [4.991, 5.604, 12.256], [8.239, 1.673, 11.593], [3.263, 0.778, 7.549], [5.825, 3.402, 9.019], [3.146, 4.743, 10.672], [3.914, 7.117, 8.594], [10.159, 9.804, 7.432], [8.084, 1.506, 16.776], [6.037, 6.415, 6.609], [4.265, 3.652, 8.576], [7.58, 5.688, 11.758], [6.051, 2.077, 9.965], [1.54, 3.688, 8.925], [3.914, 6.111, 11.166], [0.844, 1.93, 6.275], [7.196, 6.24, 7.768], [6.655, 10.052, 5.417], [10.175, 5.834, 5.288], [1.962, 9.735, 11.452], [10.398, 5.507, 9.848], [2.39, 1.992, 6.838], [0.668, 7.985, 10.092], [0.816, 0.125, 12.419], [7.415, 8.677, 5.811], [8.056, 2.842, 17.805], [9.59, 3.095, 9.855], [3.212, 0.933, 9.12], [9.21, 0.554, 7.944], [8.287, 7.394, 8.186], [6.283, 4.799, 11.632], [6.299, 2.237, 5.554], [8.869, 8.301, 5.167], [2.151, 8.38, 10.575], [10.222, 1.77, 7.475], [7.748, 7.833, 13.283], [1.277, 8.195, 18.17], [6.616, 1.902, 11.52], [7.6, 8.695, 7.454], [9.1, 0.477, 9.565], [2.43, 9.941, 7.078], [8.466, 6.464, 12.888], [6.385, 2.803, 19.826], [10.398, 9.28, 16.426], [4.383, 0.304, 18.163], [6.327, 9.025, 23.822], [8.216, 5.322, 15.89], [9.901, 7.968, 19.893], [2.829, 9.028, 23.824], [6.697, 0.942, 16.185], [9.254, 1.451, 15.705], [2.89, 9.446, 18.705], [4.731, 2.944, 17.945], [4.573, 6.622, 21.819], [1.201, 0.262, 18.256], [9.838, 4.37, 16.305], [4.572, 2.624, 23.396], [9.825, 6.586, 23.78], [1.075, 9.347, 22.01], [2.825, 3.773, 23.833], [8.938, 7.143, 15.909], [6.323, 1.332, 23.766], [8.784, 5.294, 13.937], [2.826, 10.462, 22.29], [1.068, 1.376, 21.81], [6.327, 10.463, 22.293], [4.571, 1.372, 21.81], [9.738, 2.77, 19.904], [9.827, 10.466, 22.296], [9.827, 9.03, 23.828], [9.875, 5.442, 20.122], [4.576, 9.345, 22.004], [8.076, 1.376, 21.814], [4.577, 7.878, 23.4], [1.093, 1.686, 19.703], [8.058, 1.639, 19.765], [1.073, 2.624, 23.4], [0.366, 7.267, 16.482], [6.32, 3.773, 23.823], [1.16, 6.786, 19.752], [8.066, 6.941, 19.67], [9.873, 4.212, 18.414], [8.078, 7.879, 23.401], [2.85, 8.024, 20.132], [6.324, 5.213, 22.299], [2.824, 5.214, 22.306], [4.561, 6.837, 19.673], [8.091, 5.506, 18.112], [1.076, 7.88, 23.405], [9.823, 1.334, 23.771], [6.355, 5.469, 20.113], [2.838, 0.259, 20.238], [2.843, 2.727, 19.721], [9.825, 5.216, 22.307], [8.079, 6.624, 21.818], [9.913, 9.461, 18.49], [9.813, 0.224, 20.158], [6.378, 0.267, 20.093], [8.076, 4.098, 22.013], [8.079, 9.347, 22.008], [4.449, 8.258, 18.133], [2.826, 6.585, 23.776], [0.909, 2.944, 18.061], [2.821, 1.331, 23.761], [1.075, 4.1, 22.018], [6.329, 6.583, 23.771], [4.579, 1.677, 19.623], [0.862, 5.704, 17.973], [4.571, 4.096, 22.008], [8.074, 2.627, 23.4], [9.823, 3.775, 23.832], [6.226, 4.302, 18.35], [2.757, 5.486, 20.1], [1.071, 6.627, 21.822], [3.503, 1.181, 11.278], [1.736, 0.833, 13.508], [6.454, 4.44, 16.216], [8.371, 0.436, 18.056], [2.829, 4.115, 17.98], [1.107, 1.286, 16.005], [4.982, 2.617, 15.592], [8.628, 9.497, 14.926], [6.311, 7.954, 19.892], [6.245, 9.48, 18.383], [2.657, 3.376, 15.9], [1.379, 6.697, 15.026], [7.861, 9.436, 11.504], [2.818, 7.233, 11.568], [4.607, 5.506, 18.162], [8.15, 8.403, 18.178], [1.022, 4.505, 14.531]]}, "structure_after_r2SCAN": {"cell_angstrom": [10.5, 10.5, 29.0], "elements": "Si O O Si O O Si O O O O O O O O O O O Si Si O Si O O O O Si Si O O Si O O Si Si O Si O Si Si O O O O Si Si O O O O O O O Si Si O O O Si Si Si O O Si O O O Si O O O Si O O O O Hf O O O O Hf O O O O Hf O O O O O O Hf O Hf O O Hf O O O O Hf Hf Hf Hf Hf O Hf Hf Hf Hf O Hf Hf Hf O Hf O O O O Hf O Hf O O O O O O O O O O Hf O O Hf O Hf O O Sr O O O Lu Sr Sr Sr O Lu O O Sr O O O Sr", "tags": "00100110100011011001000010011011101100100111100001101101110010010111010111121121111211222212122221221222112121112122112211122111221212221122211211111111111111111", "positions_angstrom": [[9.808, 4.388, 5.963], [6.827, 3.411, 7.757], [9.796, 6.938, 12.0], [0.954, 9.727, 6.41], [6.502, 7.398, 5.414], [4.789, 6.676, 9.903], [2.939, 4.451, 9.061], [2.878, 5.903, 8.319], [8.62, 7.549, 9.758], [0.759, 0.532, 5.424], [5.803, 4.938, 5.966], [9.678, 7.114, 7.418], [6.334, 3.264, 12.342], [6.072, 0.571, 12.138], [9.866, 4.404, 7.578], [3.108, 8.401, 9.202], [0.478, 1.327, 11.317], [4.779, 7.23, 7.251], [6.358, 0.833, 6.398], [9.6, 1.668, 10.602], [8.28, 4.0, 5.568], [10.03, 7.358, 5.855], [0.396, 3.266, 5.47], [7.738, 0.859, 7.297], [6.28, 4.579, 10.1], [0.888, 8.255, 5.729], [6.811, 3.658, 6.16], [10.026, 6.944, 10.433], [10.29, 9.858, 12.91], [4.859, 0.7, 7.114], [10.488, 4.148, 9.016], [4.957, 5.53, 12.261], [8.338, 1.689, 11.626], [3.263, 0.778, 7.549], [5.843, 3.424, 9.052], [3.122, 4.733, 10.67], [3.914, 7.117, 8.594], [10.159, 9.804, 7.432], [9.431, 1.112, 16.82], [6.037, 6.415, 6.609], [4.265, 3.652, 8.576], [7.541, 5.725, 12.032], [6.084, 2.083, 9.992], [1.538, 3.698, 8.886], [3.916, 6.084, 11.161], [0.844, 1.93, 6.275], [7.196, 6.24, 7.768], [6.655, 10.052, 5.417], [10.175, 5.834, 5.288], [2.067, 9.737, 11.393], [10.388, 5.508, 9.859], [2.39, 1.992, 6.838], [0.692, 7.977, 10.067], [1.046, 0.191, 12.416], [7.415, 8.677, 5.811], [9.426, 2.474, 17.794], [9.633, 3.079, 9.857], [3.231, 0.949, 9.112], [9.21, 0.554, 7.944], [8.287, 7.394, 8.186], [6.322, 4.783, 11.714], [6.299, 2.237, 5.554], [8.869, 8.301, 5.167], [2.174, 8.371, 10.554], [10.222, 1.77, 7.475], [8.131, 7.681, 13.755], [2.685, 7.843, 18.15], [6.721, 1.88, 11.525], [7.6, 8.695, 7.454], [9.124, 0.484, 9.558], [2.43, 9.941, 7.078], [8.668, 6.342, 13.067], [7.818, 2.471, 19.846], [11.827, 8.949, 16.366], [5.78, -0.026, 18.155], [7.775, 8.682, 23.802], [9.568, 4.907, 15.848], [11.31, 7.62, 19.874], [4.276, 8.684, 23.804], [8.033, 0.398, 16.396], [10.462, 1.059, 15.63], [4.303, 9.101, 18.687], [6.142, 2.6, 17.982], [6.021, 6.279, 21.799], [2.621, -0.082, 18.222], [11.214, 3.925, 16.127], [6.019, 2.281, 23.376], [11.273, 6.243, 23.76], [2.523, 9.003, 21.99], [4.273, 3.429, 23.813], [10.453, 6.684, 15.761], [7.77, 0.988, 23.746], [9.241, 5.098, 13.86], [4.273, 10.118, 22.27], [2.515, 1.033, 21.791], [7.775, 10.119, 22.274], [6.019, 1.028, 21.79], [11.157, 2.447, 19.862], [11.274, 10.123, 22.276], [11.275, 8.686, 23.808], [11.318, 5.087, 20.062], [6.024, 9.001, 21.984], [9.523, 1.032, 21.794], [6.025, 7.535, 23.38], [2.506, 1.334, 19.69], [9.486, 1.31, 19.775], [2.52, 2.281, 23.38], [1.822, 6.953, 16.409], [7.768, 3.43, 23.803], [2.578, 6.422, 19.722], [9.483, 6.598, 19.628], [11.294, 3.866, 18.349], [9.526, 7.535, 23.381], [4.274, 7.673, 20.101], [7.771, 4.869, 22.279], [4.272, 4.87, 22.286], [6.001, 6.515, 19.651], [9.522, 5.156, 18.035], [2.524, 7.537, 23.385], [11.271, 0.99, 23.751], [7.826, 5.147, 20.082], [4.264, -0.092, 20.216], [4.257, 2.373, 19.729], [11.273, 4.873, 22.287], [9.526, 6.281, 21.798], [11.363, 9.106, 18.492], [11.286, -0.122, 20.147], [7.814, -0.067, 20.056], [9.524, 3.755, 21.993], [9.527, 9.004, 21.988], [5.869, 7.919, 18.106], [4.273, 6.242, 23.757], [2.324, 2.6, 18.028], [4.269, 0.988, 23.741], [2.522, 3.756, 21.998], [7.776, 6.239, 23.751], [6.004, 1.324, 19.637], [2.261, 5.35, 17.882], [6.018, 3.752, 21.988], [9.521, 2.283, 23.38], [11.27, 3.432, 23.813], [7.647, 3.947, 18.353], [4.168, 5.128, 20.043], [2.519, 6.284, 21.803], [3.735, 1.064, 11.292], [2.15, 0.948, 13.293], [7.83, 3.994, 16.249], [9.895, 0.11, 18.074], [4.26, 3.768, 18.045], [2.292, 0.98, 15.995], [6.349, 2.15, 15.688], [9.747, 8.999, 15.243], [7.756, 7.628, 19.846], [7.643, 9.17, 18.331], [4.101, 2.955, 15.897], [2.904, 6.403, 14.997], [8.086, 9.368, 12.056], [2.838, 7.225, 11.543], [6.037, 5.171, 18.158], [9.588, 8.059, 18.068], [2.642, 4.165, 14.573]]}, "run_times": ["melt and quench of 2 cells with the learned potential PET-MAD, 64 runs (161 atoms): 2,335 to 5,266 s each on 4 vCPUs (AMD EPYC, Intel Xeon).", "r²SCAN relaxation, 128 runs (161 atoms): 110 to 1,275 s each on 16 vCPUs (AMD EPYC, Intel Xeon).", "HSE06 single point, 4 runs (161 atoms): 382 to 676 s each on 16 vCPUs (AMD EPYC)."]}